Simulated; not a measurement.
{"formula": "Rb2NiPd3F12", "space_group": "C2", "property": "magnetic ground state among collinear orders", "method": {"name": "r²SCAN+U (U = 2.4 eV on Ni)", "program": "dft", "known_error": "On oxides and halides with a U in our tests, it told rightly whether a magnet has a net moment or is an antiferromagnet in 158 of 184, missed measured ordered moments by 0.3 μB on average, and gave an order to 10 of 11 that really have none. Its competing phases and elements may have used any of our builds. Put on one zero, their energies agreed within 0.13 meV per atom in nine of ten, but about one magnetic run in fifty ended in another state."}, "notes": ["The moments are spins alone, and a site's is that within a sphere whose radius is about 0.4 of its atom's shortest bond.", "A label such as Pd2 counts that element's sites, in the structure's order."], "caution": "Some of these results are doubtful; see the notes after them.", "values": {"magnetic_order": "antiferromagnetic", "kind_of_order_is_decided_in_this_method": false, "net_moment_μB_per_formula_unit": 0.0, "site_moments_μB": {"Ni": [1.72, -1.72], "Pd2": [0.55, -0.55], "Pd1": [1.35, -1.35], "F4": [0.07, -0.07], "F5": [0.05, -0.05], "F1": [0.1, -0.1]}, "list_of_orders": [{"order": "parallel spins", "energy_meV_per_magnetic_atom": 0}, {"order": "Ni opposed to Pd (spins opposed in all of the Ni–Pd pairs at 3.70 Å, none of the Pd–Pd pairs at 3.76 Å and none at 6.38 Å)", "energy_meV_per_magnetic_atom": 7.0}, {"order": "spins opposed in half of the Ni–Pd pairs at 3.70 Å, none of the Pd–Pd pairs at 3.76 Å and all at 6.38 Å", "energy_meV_per_magnetic_atom": 7.3}, {"order": "the ground state's order (spins opposed in 1/3 of the Ni–Pd pairs at 3.70 Å, 2/3 of the Pd–Pd pairs at 3.76 Å and 1/3 at 6.38 Å)", "energy_meV_per_magnetic_atom": 39}]}, "structure": {"cell": {"a": 12.549, "b": 7.907, "c": 7.262, "beta": 125.13}, "sites": [["Rb", "4c", 0.1323, 0, 0.9107], ["Ni", "2a", 0, 0.5448, 0], ["Pd", "2b", 0, 0.5449, 0.5], ["Pd", "4c", 0.2496, 0.2956, 0.4987], ["F", "4c", 0.0903, 0.5514, 0.8524], ["F", "4c", 0.1157, 0.7383, 0.1855], ["F", "4c", 0.1185, 0.3553, 0.1839], ["F", "4c", 0.1304, 0.7583, 0.5891], ["F", "4c", 0.1331, 0.3356, 0.5931], ["F", "4c", 0.1715, 0.0455, 0.3932]], "relaxed_in": "r²SCAN+U (U = 2.4 eV on Ni)", "starting_structure": "a calculated one from the Alexandria database"}, "ground_state": {"method": "r²SCAN+U", "program": "dft", "energy_above_hull_meV_per_atom": 43}, "notes_on_the_results": {"notes": ["By their coarse meshes of k-points, the list's energies can be several meV off.", "The crystal's relaxation began in space group R-3m with 18 atoms in the primitive cell, and didn't keep that symmetry.", "The magnetic order is undecided, since the lowest states are too close to rank with confidence. One of them has a net moment of 2.0 μB per formula unit, and the values are for another. Spins are parallel out to 3.63 Å, and opposed in half of the Pd1–Pd2 pairs at 3.71 Å and in all of the Ni–Pd2 pairs at 3.71 Å. The spins form (010) layers 2.0 Å apart, two up and two down. The pairs that F bridges at over 140° are Ni–F–Pd at 3.71 Å (140°), all opposed.", "This is the lowest state found from nine collinear starts. The list's distances and energies, per Ni or Pd atom, are from rougher runs with fewer k-points, on the structure relaxed from parallel spins. With the two compared states relaxed and with the full k-points, this state lies 62 meV per Ni or Pd atom below parallel spins. The list leaves out further states, from +26 up.", "This order ends lower than in the list, after a relaxation that strains the crystal by up to 5.0% and shifts atoms by up to 0.33 Å.", "The crystal has moments on Pd, which has no U, and in our tests on such compounds the gap in r²SCAN+U was typically a third of HSE06's."]}}